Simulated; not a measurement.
{"formula": "V2O5", "space_group": "C2/m", "property": "point defect", "of": {"defect": "O vacancy", "site": ["O", "4i", 0.1467, 0, 0.4811]}, "method": {"name": "DD-RSH-CAM supercell at one k-point, with the atoms held where r²SCAN+rVV10 left them after a search in PBEsol, and corrected for its size", "program": "Our DFT code for the hybrid's energies, with VASP 6.6.1 for the search and the defect's orbitals, our DFT code for the band gap and the permittivities, and pydefect 0.10.1 for the correction", "known_error": "Seven anion vacancies' levels were 0.2 eV from measured ones on average. Those checks against measurement, and any on this hybrid's levels in the notes, took its energies from VASP, and weren't repeated with our DFT code's, which are used here."}, "notes": ["Only the nearest neighbours are listed, so longer bonds may be left out.", "The remaining notes are on the crystal's structure and ground state.", "The gap in r²SCAN+rVV10 is typically 20 to 30% too narrow, by our tests."], "caution": "Some of these results are doubtful; see the notes after them.", "structure": {"cell": {"a": 11.509, "b": 3.539, "c": 4.241, "beta": 90.38}, "sites": [["V", "4i", 0.1483, 0, 0.1091], ["O", "2a", 0, 0, 0], ["O", "4i", 0.1467, 0, 0.4811], ["O", "4i", 0.3186, 0, 0.9988]], "relaxed_in": "r²SCAN+rVV10", "starting_structure": "a calculated one from the Materials Project"}, "values": {"host_band_gap_eV": 4.31, "stable_charges": [2, 1, 0], "further_charges_may_be_stable": true, "transition_levels": [{"charges": "+2/+1", "above_valence_band_eV": 1.93, "below_conduction_band_eV": 2.38}, {"charges": "+1/0", "above_valence_band_eV": null, "below_conduction_band_eV": null}]}, "ground_state": {"method": "r²SCAN+rVV10", "program": "our DFT code", "energy_above_hull_meV_per_atom": 15, "magnetic_order": "none"}, "notes_on_the_results": {"notes": ["Charges from +2 to 0 were calculated, in a supercell of 70 atoms whose images lie 10.4 Å apart. There, at one mean-value k-point, away from Γ, VASP relaxed six defect structures with PBEsol, and then, with r²SCAN+rVV10, the best at each charge that the defect held. A relaxation stops, often at its first step in the second functional, once it is predicted to gain under 4 meV more in the first or 8 meV in the second, and that gain is counted. One that runs out of steps may have up to 50 meV left. The size correction (after Kumagai and Oba) uses a static permittivity of 5 to 25 by axis. Of three sites it is on the one that is lowest in PBEsol at a charge of +2. Its other charges were started only there, and on another site its levels may differ.", "VASP then ran DD-RSH-CAM on two of the defect's structures and on the perfect cell, with the atoms held. Those are the states that were stable in r²SCAN or might become so, and the hybrid hasn't tested any other charge. The valence-band top is the perfect cell's highest level, moved by r²SCAN's step from its k-point to the true top, and the gap of 4.3 eV is DD-RSH-CAM's by our DFT code. DD-RSH-CAM's share of exact exchange falls from 100% at short range to 19% at long range, which is the inverse of the crystal's electronic permittivity, and is half way between at 0.4 Å. Where a band edge is made of d levels whose shell isn't full, DD-RSH-CAM's gap can be far too wide: by 1 to 3 eV in the monoxides from MnO to NiO (Liu et al., 2020, J. Phys.: Condens. Matter 32, 015502). In our tests it is 0.7 eV too wide in TiO₂, whose shell is empty, and in LiCoO₂, whose cobalt has no moment, it is 6.5 eV where HSE06 gives 4.2. Our DFT code then ran each of VASP's DD-RSH-CAM supercells again, with its own PAW files, starting from VASP's spins, and sought no other spin. The hybrid's energies and forces, the potentials for its size corrections and the perfect cell's levels are all our DFT code's. VASP's runs give only the shapes and heights of the defect's orbitals, which decide whether a state counts, and the atoms' shares of the spin.", "As the Fermi level rises through the gap, the defect's charge goes from +2 to +1, then 0. (+2/+1) lies 1.93 eV above the valence-band top and 2.38 eV below the conduction-band bottom. (+1/0) isn't settled: at a charge of 0, a further electron may well be held like the one before it, but this method can't show by how much. It isn't known whether the defect can turn negative.", "Counting from the valence-band top, the study from r²SCAN+rVV10's energies, in HSE06's gap of 3.1 eV, has (+2/+1) at 2.52 eV; (+1/0) not settled. That puts (+2/+1) 0.61 eV below HSE06's conduction-band bottom. That study's energy at a charge of +1 isn't plain r²SCAN's, whose self-interaction tends to spread a carrier. The trapped electron's energy is taken from its orbital, as calculated in the same structure without that carrier.", "At a charge of +2, one V atom nearby moves 1.0 Å away from the site, and then has 5 O at 1.71 to 1.99 Å. At a charge of +1, with one unpaired electron and 84% of the atoms' spin on one V, one V atom nearby moves 1.0 Å away from the site, and then has 5 O at 1.68 to 2.01 Å.", "At a charge of +1, DD-RSH-CAM leaves a force of 6.7 eV/Å, net of any in the perfect cell, on an atom, so that state might gain up to some tenths of an eV by relaxing. With self-interaction taken out, the study in r²SCAN traps an electron 0.61 eV from the conduction-band bottom, at a charge of +1. Methods can differ by half an eV or more on such a carrier, even on one structure.", "The remaining notes are on the crystal's structure and ground state.", "The crystal's relaxation began in space group P-1 with 14 atoms in the primitive cell, and ended within 0.03 Å of the higher symmetry of space group C2/m.", "The crystal lies 15 meV per atom above another structure of this formula, one from our own calculations in space group P4/n."]}, "run_times": {"this_property": ["Our DFT code, r²SCAN DFPT permittivity and Born charges with their ground state (7 atoms, 200 k-points, further k-points of its own for the field's response): 8 s on 16 vCPUs (AMD EPYC).", "Our DFT code, RPA@r²SCAN dielectric matrix at one q-point with its ground state (7 atoms, 6 k-points, 775 empty bands, 150 eV screening cutoff): 9 s on 4 vCPUs (AMD EPYC).", "Our DFT code, DD-RSH-CAM single point (7 atoms, 120 k-points): 36 s on 16 vCPUs (AMD EPYC).", "Our DFT code, DD-RSH-CAM's screened stand-in single point with band energies (7 atoms, 120 k-points, bands at 3 k-points): 41 s on 16 vCPUs (AMD EPYC).", "Our DFT code, r²SCAN single point, 2 runs (7 atoms): 4 s (120 k-points) and 8 s (480 k-points) on 4 vCPUs (AMD EPYC).", "Our DFT code, r²SCAN single point with band energies, 3 runs (7 atoms): from 4 s (192 k-points, bands at 4 k-points) to 7 s (120 k-points, bands at 165 k-points) on 4 vCPUs, summing to 16 s.", "Our DFT code, HSE06 single point with band energies (7 atoms, 120 k-points, bands at 3 k-points): 30 s on 16 vCPUs (AMD EPYC).", "Our DFT code, r²SCAN DFPT Γ-point phonons, permittivity and Born charges with their ground state (7 atoms, 200 k-points, further k-points of its own for the field's response): 40 s on 4 vCPUs (Intel Xeon 6975P-C).", "pydefect, finite-size charge corrections, 16 runs: 2 to 4 s each on 4 vCPUs (AMD EPYC), summing to 44 s.", "Our DFT code, DD-RSH-CAM single point of a supercell, 3 runs (1 k-point): from 4.8 min (69 atoms) to 6.2 min (69 atoms, spin-polarised) on 4 vCPUs (Intel Xeon), summing to 16 min.", "Its runs, timed or not, include those on the perfect crystal, and the semilocal search for the defect's structures."]}}